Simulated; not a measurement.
{"material": "amorphous SiO₂/largely crystalline HfO₂ with an oxide layer of 75% Ac and 25% Gd", "family": "dipole layers between amorphous silica and largely crystalline hafnia", "design": {"dopant": "Gd", "codopant": "Ac", "share": 75}, "added_cations_1e14_per_cm2": {"Ac": 5.44, "Gd": 1.81}, "method": "Learned potentials made this structure. NEP89 quenched the two films, and PET-MAD relaxed them, and then, with every mass set to 25 u, melted the middle of the stack at 5000 K, held it at 3200 K for 4.5 ps, cooled it to 1400 K in 9 ps and then to 100 K, and relaxed it. r²SCAN in VASP at 420 eV (PAW, Γ point, dipole correction) then relaxed it for up to 12 steps, towards 0.12 eV/Å. Atoms tagged 0 stayed where the potentials put them, and those tagged 2 moved as one body. A threshold shift is the vacuum step of a blank, which is the same stack with a layer of HfO₂, less this stack's. The learned potential is poor for open 4f shells, so it melted Y in place of Gd, and only the DFT relaxation tells the two apart. There Gd is trivalent, with its 4f electrons held in the core, so their levels are left out of the gap. Our DFT code has no PAW file of Eu, Gd or Yb with 4f in the core, so VASP calculated these cells. The undoped ones are our DFT code's.", "check_against_measurements": "This method missed its check: for six elements, differences between mean shifts were 0.32 V off, where 0.25 was allowed and predicting no change gives 0.44. That supports a large change's direction, and not its size. The other quantities are unchecked. No measured shift was compared for Ac. Measured with Gd alone, in other stacks: about −0.35 V from a cap of unknown dose, though +0.11 V without the gate's silicon overlayer (Caraveo-Frescas et al., Applied Physics Letters, 2012).", "limits": "There is no silicon channel, gate metal or fixed charge, and the layer was put at the interface by hand. The potentials have no explicit long-range electrostatics. PET-MAD's energies favour large dipoles more than r²SCAN's do, so it probably exaggerates differences between layers. The slab's free faces can set its gap. The melt's height is fixed by an assumed volume for each oxide, which the added thickness mostly repeats.", "note": "This is one small glass. Its step scatters from glass to glass by 0.6 to 1.2 V, depending on the layer, so only the mean of many is a prediction. A state's shares are of its weight inside VASP's PAW spheres, and another division would give other shares.", "zero_of_the_shifts": "The blank only adds HfO₂ to HfO₂, which should shift nothing, yet its vacuum step lies 0.26 ± 0.05 V from that of the stack with no layer, for an unknown cause. So the zero of these shifts is unsure by about that much, and those from the blank were mostly more negative than the measured ones.", "threshold_shift_of_all_cells_V": {"mean": -0.62, "standard_error": 0.065, "cells": 128, "mean_from_the_stack_with_no_layer": -0.355}, "r2SCAN": {"vacuum_step_hafnia_less_silica_eV": -0.656, "slab_gap_eV": 4.337, "highest_filled_state_shares": {"Si": 0.0, "O": 0.9, "Hf": 0.05, "Ac": 0.02, "Gd": 0.02}, "lowest_empty_state_shares": {"Si": 0.0, "O": 0.16, "Hf": 0.83, "Ac": 0.01, "Gd": 0.0}, "threshold_shift_V": -0.872, "largest_force_left_eV_per_angstrom": 0.298, "dopants": {"Ac": {"effective_coordination_number": 6.41, "oxygen_bond_angstrom": 2.604, "share_of_its_oxygens_on_Si": 0.53, "share_of_its_oxygens_on_Hf": 0.62}, "Gd": {"effective_coordination_number": 5.53, "oxygen_bond_angstrom": 2.284, "share_of_its_oxygens_on_Si": 0.3, "share_of_its_oxygens_on_Hf": 0.7}}, "Si_O_Si_bridges": 40, "oxygens_on_one_Si": 16, "O_O_bonds": 0}, "structure_from_the_learned_potentials": {"cell_angstrom": [10.5, 10.5, 30.0], "elements": "Si O O O O O O O O O Si O Si O O Si Si Si O O O O Si O O O O O Si O O Si O O O Si Si O O O O O O O O Si O Si O O Si Si Si O Si Si Si Si O O Si O O Si O O O Si O O Si O O O Hf Hf Hf O O Hf Hf O O O O Hf O O O Hf O O Hf O O O Hf O O Hf Hf Hf O Hf O O O O Hf O Hf O O O Hf Hf O O O O Hf O Hf O Hf O O O O Hf O O O O O O O Hf O O O O Hf Hf Ac O O O O Gd O Ac Ac O Gd O Ac Ac O O Ac O O O", "tags": "10111111100010110000100100100100111111000100100010111111100011001100011121121111111122221112121212122121122122222111212221212212122211211121122211111111111111111111", "positions_angstrom": [[6.677, 4.096, 11.649], [1.604, 3.578, 8.756], [9.08, 1.57, 9.787], [0.273, 3.07, 11.051], [8.115, 3.462, 11.337], [8.113, 9.668, 9.921], [2.624, 3.673, 15.399], [6.052, 4.762, 10.322], [4.953, 9.275, 10.82], [5.848, 6.997, 9.119], [1.526, 3.075, 7.223], [8.261, 9.441, 5.492], [9.35, 1.746, 14.06], [1.726, 1.472, 7.158], [8.623, 8.322, 12.149], [2.312, 8.416, 13.757], [8.939, 3.014, 6.138], [4.393, 4.19, 7.165], [9.164, 0.213, 7.615], [5.529, 4.785, 6.106], [4.431, 1.294, 10.422], [5.599, 0.946, 6.32], [9.341, 0.075, 5.997], [3.797, 9.036, 13.724], [7.541, 5.536, 7.676], [2.897, 3.779, 6.559], [2.116, 7.56, 15.177], [0.413, 10.182, 5.735], [8.28, 0.438, 8.935], [2.178, 7.323, 12.464], [4.138, 5.215, 8.398], [7.196, 8.347, 6.124], [1.463, 5.362, 10.788], [4.762, 6.131, 14.111], [0.029, 8.858, 10.243], [9.311, 2.367, 11.152], [1.484, 9.038, 9.536], [5.792, 3.852, 15.067], [1.435, 9.415, 7.975], [3.192, 10.084, 6.087], [8.231, 4.339, 5.435], [9.244, 1.375, 12.449], [5.116, 2.912, 7.861], [6.744, 0.899, 8.65], [8.429, 7.055, 9.86], [7.1, 5.345, 6.116], [7.702, 2.66, 7.162], [7.386, 6.855, 8.62], [2.498, 10.131, 10.182], [7.171, 6.848, 5.436], [1.547, 3.804, 10.36], [4.958, 5.768, 9.661], [4.089, 2.315, 11.588], [5.558, 2.96, 12.077], [4.131, 10.265, 9.907], [6.105, 5.282, 14.404], [8.972, 8.459, 10.585], [1.708, 10.411, 6.719], [7.702, 8.119, 7.653], [9.097, 1.572, 5.346], [5.952, 0.615, 17.611], [8.846, 2.388, 20.643], [4.488, 10.1, 8.316], [6.295, 1.896, 7.459], [2.193, 7.595, 9.732], [3.635, 1.745, 13.046], [5.653, 8.899, 6.142], [4.717, 10.113, 6.707], [10.487, 3.394, 6.649], [2.943, 3.325, 11.072], [2.409, 6.653, 11.016], [4.005, 6.221, 10.902], [4.719, 5.954, 24.654], [0.294, 2.378, 14.304], [5.122, 5.899, 18.682], [6.158, 9.457, 23.127], [8.977, 0.325, 17.204], [8.767, 9.329, 20.807], [3.95, 4.792, 17.523], [7.823, 0.627, 20.585], [2.466, 7.69, 20.489], [6.51, 7.46, 18.59], [9.164, 4.403, 19.303], [6.607, 5.936, 20.919], [2.277, 5.956, 24.602], [0.907, 2.456, 23.122], [9.97, 9.456, 24.653], [5.043, 0.707, 22.836], [1.729, 1.376, 18.755], [7.477, 3.986, 20.472], [1.123, 9.28, 20.933], [10.292, 7.706, 22.839], [10.301, 9.058, 19.456], [5.044, 7.705, 22.84], [1.12, 6.01, 20.934], [10.293, 4.207, 22.838], [10.476, 5.862, 18.741], [2.277, 2.456, 24.595], [0.132, 9.664, 17.413], [8.823, 4.204, 24.231], [6.16, 2.456, 23.132], [2.372, 4.321, 20.564], [9.97, 5.955, 24.653], [7.371, 7.828, 20.431], [5.392, 9.853, 16.736], [5.043, 4.205, 22.839], [2.319, 0.704, 22.64], [8.115, 2.717, 14.395], [0.908, 5.957, 23.127], [2.277, 9.46, 24.6], [3.571, 4.204, 24.228], [7.528, 2.459, 24.609], [7.571, 4.201, 22.646], [3.702, 6.069, 20.138], [0.006, 2.423, 19.313], [2.212, 2.048, 14.483], [7.571, 0.711, 22.647], [1.157, 2.68, 21.023], [7.57, 7.706, 22.646], [4.718, 9.455, 24.651], [3.571, 0.704, 24.225], [4.644, 1.291, 18.204], [6.157, 5.955, 23.129], [9.141, 0.411, 15.002], [3.572, 7.704, 24.229], [7.528, 9.459, 24.6], [6.259, 9.508, 20.999], [2.321, 4.207, 22.641], [3.731, 3.176, 19.84], [8.822, 7.705, 24.23], [9.971, 2.454, 24.651], [10.292, 0.705, 22.835], [6.768, 8.791, 14.5], [9.896, 5.75, 16.925], [4.718, 2.453, 24.654], [6.34, 2.32, 20.965], [9.576, 0.499, 19.243], [6.416, 8.094, 16.397], [7.528, 5.957, 24.602], [7.047, 6.158, 15.433], [9.197, 7.305, 19.482], [2.32, 7.705, 22.645], [0.908, 9.456, 23.126], [8.823, 0.705, 24.23], [3.634, 0.855, 20.465], [2.835, 1.021, 15.969], [6.797, 5.158, 12.884], [3.479, 9.075, 19.486], [1.04, 9.411, 13.762], [3.041, 2.797, 17.636], [1.289, 4.163, 18.78], [9.403, 8.541, 14.452], [8.144, 4.098, 16.744], [6.521, 4.412, 18.696], [3.317, 5.786, 15.701], [7.14, 0.249, 18.658], [5.995, 1.541, 14.428], [5.68, 8.013, 12.548], [6.87, 1.537, 16.61], [8.169, 8.974, 16.75], [2.724, 9.339, 17.14], [1.288, 7.583, 18.791], [9.612, 2.275, 17.378], [4.565, 7.204, 16.964]]}, "structure_after_r2SCAN": {"cell_angstrom": [10.5, 10.5, 30.0], "elements": "Si O O O O O O O O O Si O Si O O Si Si Si O O O O Si O O O O O Si O O Si O O O Si Si O O O O O O O O Si O Si O O Si Si Si O Si Si Si Si O O Si O O Si O O O Si O O Si O O O Hf Hf Hf O O Hf Hf O O O O Hf O O O Hf O O Hf O O O Hf O O Hf Hf Hf O Hf O O O O Hf O Hf O O O Hf Hf O O O O Hf O Hf O Hf O O O O Hf O O O O O O O Hf O O O O Hf Hf Ac O O O O Gd O Ac Ac O Gd O Ac Ac O O Ac O O O", "tags": "10111111100010110000100100100100111111000100100010111111100011001100011121121111111122221112121212122121122122222111212221212212122211211121122211111111111111111111", "positions_angstrom": [[6.71, 3.961, 11.54], [1.604, 3.578, 8.756], [9.127, 1.633, 9.623], [0.332, 3.018, 11.024], [8.184, 3.434, 11.219], [8.195, 9.678, 9.943], [2.476, 3.318, 15.02], [6.069, 4.721, 10.254], [5.113, 9.446, 10.897], [5.848, 6.997, 9.119], [1.526, 3.075, 7.223], [8.261, 9.441, 5.492], [9.315, 1.434, 13.826], [1.726, 1.472, 7.158], [8.753, 8.211, 12.16], [2.385, 8.487, 13.543], [8.939, 3.014, 6.138], [4.393, 4.19, 7.165], [9.164, 0.213, 7.615], [5.529, 4.785, 6.106], [4.292, 1.349, 10.157], [5.599, 0.946, 6.32], [9.341, 0.075, 5.997], [3.946, 8.792, 13.675], [7.541, 5.536, 7.676], [2.897, 3.779, 6.559], [1.837, 7.491, 14.782], [0.413, 10.182, 5.735], [8.28, 0.438, 8.935], [2.088, 7.532, 12.191], [4.138, 5.215, 8.398], [7.196, 8.347, 6.124], [1.44, 5.366, 10.779], [4.571, 5.785, 13.826], [0.081, 8.756, 10.194], [9.362, 2.318, 11.044], [1.524, 8.947, 9.498], [5.767, 3.534, 14.851], [1.435, 9.415, 7.975], [3.192, 10.084, 6.087], [8.231, 4.339, 5.435], [9.262, 1.177, 12.189], [5.116, 2.912, 7.861], [6.744, 0.899, 8.65], [8.431, 7.044, 9.845], [7.1, 5.345, 6.116], [7.702, 2.66, 7.162], [7.386, 6.855, 8.62], [2.571, 9.947, 10.218], [7.171, 6.848, 5.436], [1.575, 3.806, 10.359], [4.973, 5.744, 9.649], [4.1, 2.281, 11.426], [5.618, 2.784, 11.883], [4.171, 10.248, 9.907], [5.922, 4.996, 14.227], [9.029, 8.429, 10.599], [1.708, 10.411, 6.719], [7.702, 8.119, 7.653], [9.097, 1.572, 5.346], [5.966, 0.388, 17.328], [8.841, 2.181, 20.142], [4.488, 10.1, 8.316], [6.295, 1.896, 7.459], [2.206, 7.475, 9.508], [3.631, 1.528, 12.773], [5.653, 8.899, 6.142], [4.717, 10.113, 6.707], [10.487, 3.394, 6.649], [3.014, 3.409, 11.024], [2.399, 6.659, 10.881], [4.0, 6.228, 10.858], [4.721, 5.697, 24.217], [0.256, 2.026, 14.145], [5.01, 5.664, 18.251], [6.16, 9.2, 22.691], [8.9, 0.097, 16.858], [8.758, 9.072, 20.371], [3.763, 4.648, 17.121], [7.879, 0.401, 20.196], [2.418, 7.437, 20.068], [6.414, 7.209, 18.236], [9.046, 4.232, 18.804], [6.61, 5.683, 20.534], [2.279, 5.699, 24.166], [0.909, 2.199, 22.686], [9.971, 9.199, 24.217], [5.045, 0.45, 22.4], [1.717, 1.105, 18.261], [7.422, 3.757, 20.008], [1.072, 9.002, 20.516], [10.294, 7.449, 22.403], [10.27, 8.781, 19.016], [5.046, 7.448, 22.404], [1.078, 5.755, 20.53], [10.295, 3.95, 22.401], [10.408, 5.618, 18.308], [2.279, 2.2, 24.159], [0.072, 9.371, 16.935], [8.825, 3.948, 23.794], [6.162, 2.199, 22.696], [2.315, 4.077, 20.133], [9.971, 5.698, 24.217], [7.355, 7.581, 20.022], [5.361, 9.623, 16.517], [5.045, 3.948, 22.403], [2.321, 0.447, 22.204], [8.05, 2.379, 14.122], [0.91, 5.7, 22.691], [2.279, 9.203, 24.164], [3.573, 3.947, 23.792], [7.53, 2.202, 24.173], [7.573, 3.944, 22.21], [3.64, 5.819, 19.728], [0.036, 2.145, 18.85], [2.162, 1.56, 14.166], [7.573, 0.454, 22.21], [1.149, 2.402, 20.592], [7.572, 7.449, 22.209], [4.72, 9.198, 24.215], [3.573, 0.447, 23.789], [4.721, 1.139, 17.928], [6.159, 5.698, 22.693], [9.083, 0.071, 14.72], [3.574, 7.447, 23.793], [7.53, 9.202, 24.164], [6.266, 9.248, 20.603], [2.323, 3.95, 22.205], [3.699, 2.977, 19.446], [8.824, 7.448, 23.793], [9.973, 2.198, 24.214], [10.294, 0.448, 22.399], [6.675, 8.739, 14.321], [9.946, 5.625, 16.448], [4.72, 2.196, 24.218], [6.352, 2.07, 20.561], [9.624, 0.231, 18.853], [6.334, 7.868, 16.138], [7.53, 5.7, 24.166], [6.822, 5.962, 15.231], [9.153, 7.055, 19.058], [2.322, 7.448, 22.209], [0.91, 9.199, 22.689], [8.825, 0.448, 23.794], [3.635, 0.632, 20.084], [3.238, 0.786, 15.581], [6.77, 5.018, 12.772], [3.467, 8.815, 19.143], [1.433, 9.81, 13.738], [3.096, 2.547, 17.183], [1.209, 3.92, 18.38], [9.694, 8.19, 14.588], [8.068, 3.814, 16.308], [6.394, 4.175, 18.286], [2.996, 5.522, 15.306], [7.166, -0.001, 18.341], [5.901, 0.967, 14.138], [5.834, 7.786, 12.396], [6.911, 1.222, 16.285], [8.134, 8.675, 16.535], [2.769, 9.146, 16.782], [1.244, 7.326, 18.382], [9.572, 2.012, 17.009], [4.426, 7.02, 16.59]]}, "run_times": ["melt and quench of 2 cells with the learned potential PET-MAD, 64 runs (164 atoms): 2,941 to 5,178 s each on 4 vCPUs (AMD EPYC, Intel Xeon).", "r²SCAN relaxation in VASP, 128 runs (164 atoms): 1,108 to 4,688 s each on 16 vCPUs (AMD EPYC, Intel Xeon).", "HSE06 single point in VASP, 4 runs (164 atoms): 1,620 to 2,258 s each on 16 vCPUs (AMD EPYC, Intel Xeon)."]}